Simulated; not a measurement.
{"material": "amorphous Ti₂Y₂O₇ on GaN", "family": "amorphous insulators on GaN and silicon carbide", "design": {"channel": "GaN", "host": "Y", "guest": "Ti", "share": 0.5, "nitrogen": 0}, "what": "one periodic stack of amorphous Ti₂Y₂O₇ and GaN(0001), with two interfaces", "formula": "Ga120Ti20Y20H18N120O79", "method": "Quenched from the melt with the learned potential PET-MAD, and partly relaxed in r²SCAN with the channel's inner planes held. The barriers use this stack's line-up, HSE06 edges for the channel, and dielectric-dependent PBE0 edges for the vibrating glass. The channel is two mirrored halves, whose backs are capped with hydrogen and face each other across a gap.", "check_against_measurements": {"summary": "Barriers for holes were compared with 18 photoemission values from three groups, mostly of simple oxides on GaN. A change of insulator within one group's values was 0.63 eV off, against 1.03 eV for predicting no change, but among the metal oxides alone it was hardly better than predicting no change. Barriers for electrons failed the same check (1.6 eV off, no better than no change), and oxynitrides, the interface's own dipole and the other properties are unchecked.", "properties": {"barrier for holes": {"bar": "missed, with an error in a change of 0.63 eV, where 0.5 was allowed and predicting no change gives 1.03", "least_change_taken_as_resolved": "0.65 eV"}}, "failed": {"barrier for electrons": "an error in a change of 1.63 eV, against a bar of 0.50 and 1.60 for predicting no change"}}, "known_limit": "Against 12 measured cases on GaN and SiC, ten of this method's conduction edges were within about 0.8 eV, as often high as low. MgO's was about 3 eV too low, and that of an oxide of Al and Ti 1.5 eV too high. So a change in the barrier for electrons between insulators was no better than predicting none.", "caveats": ["By our own rule, a cell is partly crystallised if its cations' strongest Bragg peak is over half a perfect crystal's. Glassy ones have 0.15 to 0.4 of it, and some lie between.", "The hybrid's gaps of these glasses can miss those of real films by about 2 eV either way. Silica's is 9.9 eV against a measured 8.9 (Afanas'ev and Stesmans, 2000), and MgO's barriers on GaN are 2.3 eV for holes and 0.1 for electrons, against a measured 1.2 and 2.8 (Supardan and colleagues, 2019)."], "against_photoemission": "This very pair wasn't compared. In the check's TiO₂ on GaN, the insulator's conduction edge over the channel's valence edge is 0.53 eV above one group's measured value, and the barrier for holes is 0.34 eV above one group's measured value. This design may miss by another amount.", "quench_ps": 13.8, "partly_crystallised": false, "strongest_bragg_peak_of_the_cations": 0.295, "barriers_ev": {"electrons": 0.798, "holes": 1.27}, "r2scan_gap_at_one_k_point_ev": 2.198, "largest_force_left_ev_angstrom": 0.121, "structure_from_learned_potential": {"lattice_angstrom": [[9.567, 5.524, 0.0], [-9.567, 5.524, 0.0], [0.0, 0.0, 45.476]], "sites_fractional": [["Ga", 0.0051, 0.5043, 0.6194], ["Ga", 0.1656, 0.8335, 0.6168], ["Ga", 0.0, 0.9992, 0.6168], ["Ga", 0.1679, 0.3409, 0.6191], ["Ga", 0.3417, 0.6699, 0.6183], ["Ga", 0.3317, 0.1674, 0.6156], ["Ga", 0.5022, 0.4994, 0.6176], ["Ga", 0.673, 0.8411, 0.6181], ["Ga", 0.4998, 0.0, 0.6177], ["Ga", 0.6721, 0.332, 0.616], ["Ga", 0.832, 0.6655, 0.6186], ["Ga", 0.8393, 0.1659, 0.6164], ["N", 0.172, 0.6689, 0.6043], ["N", 0.3323, 0.0002, 0.6026], ["N", 0.1655, 0.1714, 0.6038], ["N", 0.3376, 0.5014, 0.6033], ["N", 0.5034, 0.8365, 0.6034], ["N", 0.503, 0.3327, 0.6033], ["N", 0.6676, 0.6684, 0.6041], ["N", 0.8367, 0.0012, 0.6015], ["N", 0.669, 0.1641, 0.6035], ["N", 0.8384, 0.5026, 0.6034], ["N", 0.998, 0.8304, 0.6034], ["N", 0.0028, 0.3388, 0.6035], ["Ga", 0.1674, 0.6665, 0.5607], ["Ga", 0.3332, 0.9997, 0.5598], ["Ga", 0.1658, 0.1677, 0.5603], ["Ga", 0.3338, 0.5, 0.5604], ["Ga", 0.5005, 0.8336, 0.5604], ["Ga", 0.5005, 0.3336, 0.5599], ["Ga", 0.667, 0.6672, 0.5607], ["Ga", 0.8334, 0.9998, 0.5595], ["Ga", 0.6669, 0.1658, 0.5601], ["Ga", 0.835, 0.501, 0.5603], ["Ga", 0.9993, 0.8326, 0.5602], ["Ga", 0.0008, 0.3346, 0.5604], ["N", 0.0, 0.5, 0.5458], ["N", 0.1667, 0.8333, 0.5458], ["N", 0.0, 0.0, 0.5458], ["N", 0.1667, 0.3333, 0.5458], ["N", 0.3333, 0.6667, 0.5458], ["N", 0.3333, 0.1667, 0.5458], ["N", 0.5, 0.5, 0.5458], ["N", 0.6667, 0.8333, 0.5458], ["N", 0.5, 0.0, 0.5458], ["N", 0.6667, 0.3333, 0.5458], ["N", 0.8333, 0.6667, 0.5458], ["N", 0.8333, 0.1667, 0.5458], ["Ga", 0.0, 0.5, 0.5027], ["Ga", 0.1667, 0.8333, 0.5027], ["Ga", 0.0, 0.0, 0.5027], ["Ga", 0.1667, 0.3333, 0.5027], ["Ga", 0.3333, 0.6667, 0.5027], ["Ga", 0.3333, 0.1667, 0.5027], ["Ga", 0.5, 0.5, 0.5027], ["Ga", 0.6667, 0.8333, 0.5027], ["Ga", 0.5, 0.0, 0.5027], ["Ga", 0.6667, 0.3333, 0.5027], ["Ga", 0.8333, 0.6667, 0.5027], ["Ga", 0.8333, 0.1667, 0.5027], ["N", 0.1667, 0.6667, 0.4887], ["N", 0.3333, 1.0, 0.4887], ["N", 0.1667, 0.1667, 0.4887], ["N", 0.3333, 0.5, 0.4887], ["N", 0.5, 0.8333, 0.4887], ["N", 0.5, 0.3333, 0.4887], ["N", 0.6667, 0.6667, 0.4887], ["N", 0.8333, 1.0, 0.4887], ["N", 0.6667, 0.1667, 0.4887], ["N", 0.8333, 0.5, 0.4887], ["N", 0.0, 0.8333, 0.4887], ["N", 1.0, 0.3333, 0.4887], ["Ga", 0.1667, 0.6667, 0.4456], ["Ga", 0.3333, 1.0, 0.4456], ["Ga", 0.1667, 0.1667, 0.4456], ["Ga", 0.3333, 0.5, 0.4456], ["Ga", 0.5, 0.8333, 0.4456], ["Ga", 0.5, 0.3333, 0.4456], ["Ga", 0.6667, 0.6667, 0.4456], ["Ga", 0.8333, 1.0, 0.4456], ["Ga", 0.6667, 0.1667, 0.4456], ["Ga", 0.8333, 0.5, 0.4456], ["Ga", 0.0, 0.8333, 0.4456], ["Ga", 1.0, 0.3333, 0.4456], ["N", 0.0, 0.5, 0.4316], ["N", 0.1667, 0.8333, 0.4316], ["N", 0.0, 0.0, 0.4316], ["N", 0.1667, 0.3333, 0.4316], ["N", 0.3333, 0.6667, 0.4316], ["N", 0.3333, 0.1667, 0.4316], ["N", 0.5, 0.5, 0.4316], ["N", 0.6667, 0.8333, 0.4316], ["N", 0.5, 0.0, 0.4316], ["N", 0.6667, 0.3333, 0.4316], ["N", 0.8333, 0.6667, 0.4316], ["N", 0.8333, 0.1667, 0.4316], ["Ga", 0.0, 0.5, 0.3885], ["Ga", 0.1667, 0.8333, 0.3885], ["Ga", 0.0, 0.0, 0.3885], ["Ga", 0.1667, 0.3333, 0.3885], ["Ga", 0.3333, 0.6667, 0.3885], ["Ga", 0.3333, 0.1667, 0.3885], ["Ga", 0.5, 0.5, 0.3885], ["Ga", 0.6667, 0.8333, 0.3885], ["Ga", 0.5, 0.0, 0.3885], ["Ga", 0.6667, 0.3333, 0.3885], ["Ga", 0.8333, 0.6667, 0.3885], ["Ga", 0.8333, 0.1667, 0.3885], ["N", 0.1667, 0.6667, 0.3745], ["N", 0.3333, 1.0, 0.3745], ["N", 0.1667, 0.1667, 0.3745], ["N", 0.3333, 0.5, 0.3745], ["N", 0.5, 0.8333, 0.3745], ["N", 0.5, 0.3333, 0.3745], ["N", 0.6667, 0.6667, 0.3745], ["N", 0.8333, 1.0, 0.3745], ["N", 0.6667, 0.1667, 0.3745], ["N", 0.8333, 0.5, 0.3745], ["N", 0.0, 0.8333, 0.3745], ["N", 1.0, 0.3333, 0.3745], ["H", 0.3333, 1.0, 0.352], ["H", 0.1667, 0.1667, 0.352], ["H", 0.3333, 0.5, 0.352], ["H", 0.5, 0.8333, 0.352], ["H", 0.6667, 0.6667, 0.352], ["H", 0.6667, 0.1667, 0.352], ["H", 0.8333, 0.5, 0.352], ["H", 0.0, 0.8333, 0.352], ["H", 1.0, 0.3333, 0.352], ["Ga", 0.9973, 0.4958, 0.9987], ["Ga", 0.1662, 0.8333, 0.0014], ["Ga", 0.0005, 0.0022, 0.9995], ["Ga", 0.1651, 0.3329, 0.9996], ["Ga", 0.3382, 0.6681, 0.9997], ["Ga", 0.332, 0.1623, 0.9989], ["Ga", 0.5001, 0.4987, 0.0011], ["Ga", 0.6714, 0.8324, 0.9999], ["Ga", 0.501, 0.9967, 0.0005], ["Ga", 0.667, 0.331, 0.9989], ["Ga", 0.8297, 0.6643, 0.0006], ["Ga", 0.8325, 0.1694, 0.9983], ["N", 0.1657, 0.6643, 0.0126], ["N", 0.3338, 0.9978, 0.0143], ["N", 0.1685, 0.1667, 0.0136], ["N", 0.3329, 0.4981, 0.0142], ["N", 0.5037, 0.8331, 0.0148], ["N", 0.499, 0.3289, 0.0131], ["N", 0.6657, 0.6638, 0.0151], ["N", 0.8371, 0.0058, 0.0133], ["N", 0.667, 0.1665, 0.0136], ["N", 0.8322, 0.4977, 0.0139], ["N", 0.997, 0.8332, 0.0136], ["N", 0.9985, 0.3327, 0.0138], ["Ga", 0.1665, 0.6657, 0.0565], ["Ga", 0.3339, 0.0002, 0.0572], ["Ga", 0.1672, 0.1669, 0.0567], ["Ga", 0.3332, 0.4997, 0.0569], ["Ga", 0.5007, 0.8332, 0.0571], ["Ga", 0.5, 0.3324, 0.0566], ["Ga", 0.6665, 0.6666, 0.0574], ["Ga", 0.834, 0.0014, 0.0565], ["Ga", 0.6673, 0.1669, 0.0567], ["Ga", 0.8332, 0.4993, 0.0568], ["Ga", 0.9992, 0.8335, 0.057], ["Ga", 0.9996, 0.3331, 0.0567], ["N", 0.0, 0.5, 0.0712], ["N", 0.1667, 0.8333, 0.0712], ["N", 0.0, 0.0, 0.0712], ["N", 0.1667, 0.3333, 0.0712], ["N", 0.3333, 0.6667, 0.0712], ["N", 0.3333, 0.1667, 0.0712], ["N", 0.5, 0.5, 0.0712], ["N", 0.6667, 0.8333, 0.0712], ["N", 0.5, 0.0, 0.0712], ["N", 0.6667, 0.3333, 0.0712], ["N", 0.8333, 0.6667, 0.0712], ["N", 0.8333, 0.1667, 0.0712], ["Ga", 0.0, 0.5, 0.1142], ["Ga", 0.1667, 0.8333, 0.1142], ["Ga", 0.0, 0.0, 0.1142], ["Ga", 0.1667, 0.3333, 0.1142], ["Ga", 0.3333, 0.6667, 0.1142], ["Ga", 0.3333, 0.1667, 0.1142], ["Ga", 0.5, 0.5, 0.1142], ["Ga", 0.6667, 0.8333, 0.1142], ["Ga", 0.5, 0.0, 0.1142], ["Ga", 0.6667, 0.3333, 0.1142], ["Ga", 0.8333, 0.6667, 0.1142], ["Ga", 0.8333, 0.1667, 0.1142], ["N", 0.1667, 0.6667, 0.1283], ["N", 0.3333, 1.0, 0.1283], ["N", 0.1667, 0.1667, 0.1283], ["N", 0.3333, 0.5, 0.1283], ["N", 0.5, 0.8333, 0.1283], ["N", 0.5, 0.3333, 0.1283], ["N", 0.6667, 0.6667, 0.1283], ["N", 0.8333, 1.0, 0.1283], ["N", 0.6667, 0.1667, 0.1283], ["N", 0.8333, 0.5, 0.1283], ["N", 0.0, 0.8333, 0.1283], ["N", 1.0, 0.3333, 0.1283], ["Ga", 0.1667, 0.6667, 0.1713], ["Ga", 0.3333, 1.0, 0.1713], ["Ga", 0.1667, 0.1667, 0.1713], ["Ga", 0.3333, 0.5, 0.1713], ["Ga", 0.5, 0.8333, 0.1713], ["Ga", 0.5, 0.3333, 0.1713], ["Ga", 0.6667, 0.6667, 0.1713], ["Ga", 0.8333, 1.0, 0.1713], ["Ga", 0.6667, 0.1667, 0.1713], ["Ga", 0.8333, 0.5, 0.1713], ["Ga", 0.0, 0.8333, 0.1713], ["Ga", 1.0, 0.3333, 0.1713], ["N", 0.0, 0.5, 0.1854], ["N", 0.1667, 0.8333, 0.1854], ["N", 0.0, 0.0, 0.1854], ["N", 0.1667, 0.3333, 0.1854], ["N", 0.3333, 0.6667, 0.1854], ["N", 0.3333, 0.1667, 0.1854], ["N", 0.5, 0.5, 0.1854], ["N", 0.6667, 0.8333, 0.1854], ["N", 0.5, 0.0, 0.1854], ["N", 0.6667, 0.3333, 0.1854], ["N", 0.8333, 0.6667, 0.1854], ["N", 0.8333, 0.1667, 0.1854], ["Ga", 0.0, 0.5, 0.2284], ["Ga", 0.1667, 0.8333, 0.2284], ["Ga", 0.0, 0.0, 0.2284], ["Ga", 0.1667, 0.3333, 0.2284], ["Ga", 0.3333, 0.6667, 0.2284], ["Ga", 0.3333, 0.1667, 0.2284], ["Ga", 0.5, 0.5, 0.2284], ["Ga", 0.6667, 0.8333, 0.2284], ["Ga", 0.5, 0.0, 0.2284], ["Ga", 0.6667, 0.3333, 0.2284], ["Ga", 0.8333, 0.6667, 0.2284], ["Ga", 0.8333, 0.1667, 0.2284], ["N", 0.1667, 0.6667, 0.2425], ["N", 0.3333, 1.0, 0.2425], ["N", 0.1667, 0.1667, 0.2425], ["N", 0.3333, 0.5, 0.2425], ["N", 0.5, 0.8333, 0.2425], ["N", 0.5, 0.3333, 0.2425], ["N", 0.6667, 0.6667, 0.2425], ["N", 0.8333, 1.0, 0.2425], ["N", 0.6667, 0.1667, 0.2425], ["N", 0.8333, 0.5, 0.2425], ["N", 0.0, 0.8333, 0.2425], ["N", 1.0, 0.3333, 0.2425], ["H", 0.3333, 1.0, 0.2649], ["H", 0.1667, 0.1667, 0.2649], ["H", 0.3333, 0.5, 0.2649], ["H", 0.5, 0.8333, 0.2649], ["H", 0.6667, 0.6667, 0.2649], ["H", 0.6667, 0.1667, 0.2649], ["H", 0.8333, 0.5, 0.2649], ["H", 0.0, 0.8333, 0.2649], ["H", 1.0, 0.3333, 0.2649], ["O", 0.4285, 0.3331, 0.8575], ["O", 0.7891, 0.9975, 0.9034], ["O", 0.1872, 0.3808, 0.6593], ["Y", 0.3291, 0.8293, 0.7389], ["Ti", 0.3823, 0.0127, 0.816], ["Y", 0.1358, 0.8817, 0.8646], ["O", 0.9868, 0.3544, 0.9055], ["O", 0.3074, 0.0006, 0.7137], ["Y", 0.4109, 0.5378, 0.7607], ["O", 0.514, 0.4838, 0.6591], ["O", 0.9855, 0.9609, 0.856], ["O", 0.2756, 0.0606, 0.9021], ["Ti", 0.7305, 0.5551, 0.7401], ["Ti", 0.8793, 0.5512, 0.825], ["O", 0.5105, 0.9952, 0.9603], ["O", 0.2784, 0.8681, 0.7865], ["O", 0.5089, 0.2731, 0.6987], ["Y", 0.2885, 0.2662, 0.817], ["O", 0.4502, 0.662, 0.8033], ["O", 0.3181, 0.1235, 0.9583], ["O", 0.2169, 0.2955, 0.9043], ["O", 0.2621, 0.0575, 0.8359], ["O", 0.7168, 0.8691, 0.8456], ["O", 0.6121, 0.551, 0.7115], ["Ti", 0.3362, 0.7673, 0.8828], ["O", 0.5154, 0.8202, 0.7255], ["O", 0.0434, 0.4801, 0.8019], ["Ti", 0.1528, 0.9862, 0.9388], ["Ti", 0.8898, 0.036, 0.681], ["Ti", 0.6564, 0.0025, 0.7359], ["O", 0.214, 0.7022, 0.7005], ["O", 0.508, 0.4479, 0.8003], ["O", 0.8644, 0.8429, 0.7998], ["Y", 0.4911, 0.1231, 0.9278], ["O", 0.1568, 0.3376, 0.9596], ["O", 0.8382, 0.2005, 0.9564], ["Ti", 0.3401, 0.2491, 0.8908], ["Y", 0.0909, 0.1828, 0.7498], ["Ti", 0.6656, 0.4674, 0.6774], ["O", 0.0125, 0.9611, 0.7541], ["O", 0.6588, 0.6081, 0.9063], ["O", 0.0334, 0.0296, 0.9576], ["Y", 0.9928, 0.1767, 0.9286], ["Y", 0.0282, 0.7913, 0.7783], ["Ti", 0.6634, 0.5143, 0.9379], ["O", 0.5287, 0.0594, 0.7454], ["O", 0.546, 0.0627, 0.831], ["O", 0.772, 0.1214, 0.7095], ["O", 0.1444, 0.8426, 0.9603], ["O", 0.0495, 0.64, 0.7504], ["O", 0.2611, 0.6143, 0.7611], ["O", 0.4181, 0.6797, 0.903], ["O", 0.6888, 0.8657, 0.6578], ["Y", 0.8593, 0.3196, 0.687], ["Y", 0.5573, 0.7085, 0.6881], ["O", 0.3189, 0.2469, 0.7365], ["O", 0.5022, 0.3287, 0.9121], ["Y", 0.6844, 0.0586, 0.865], ["O", 0.871, 0.1684, 0.6563], ["O", 0.1858, 0.7553, 0.9002], ["O", 0.2299, 0.3639, 0.7814], ["O", 0.3073, 0.1489, 0.6566], ["Y", 0.2999, 0.3049, 0.6878], ["Y", 0.0053, 0.6798, 0.6921], ["O", 0.6179, 0.3545, 0.7528], ["Ti", 0.0623, 0.4266, 0.8672], ["Y", 0.6674, 0.4115, 0.8737], ["Y", 0.335, 0.4961, 0.9345], ["Ti", 0.8191, 0.8581, 0.7493], ["O", 0.0517, 0.1314, 0.8026], ["O", 0.6669, 0.326, 0.9567], ["O", 0.43, 0.1827, 0.7929], ["O", 0.1185, 0.3336, 0.8421], ["O", 0.5083, 0.4919, 0.9598], ["Y", 0.6511, 0.679, 0.8131], ["Y", 0.2602, 0.6674, 0.8125], ["O", 0.661, 0.671, 0.7615], ["O", 0.9647, 0.2821, 0.7663], ["O", 0.7027, 0.8383, 0.9611], ["O", 0.6942, 0.2276, 0.9007], ["Ti", 0.0032, 0.282, 0.806], ["O", 0.923, 0.4599, 0.8565], ["O", 0.489, 0.9462, 0.896], ["O", 0.2217, 0.5885, 0.8615], ["O", 0.1584, 0.8474, 0.6583], ["O", 0.8878, 0.7218, 0.7339], ["O", 0.778, 0.6138, 0.8485], ["O", 0.6986, 0.3415, 0.6567], ["O", 0.4658, 0.0003, 0.6579], ["Ti", 0.8257, 0.3371, 0.932], ["O", 0.8553, 0.1453, 0.8288], ["O", 0.8147, 0.6387, 0.9598], ["O", 0.314, 0.844, 0.8462], ["O", 0.3354, 0.515, 0.7085], ["O", 0.7832, 0.886, 0.7116], ["Ti", 0.2142, 0.5456, 0.6842], ["O", 0.3641, 0.6641, 0.6588], ["Y", 0.5565, 0.8529, 0.9352], ["Ti", 0.4541, 0.1929, 0.7327], ["Ti", 0.3186, 0.0005, 0.6731], ["O", 0.0092, 0.8557, 0.9097], ["O", 0.0237, 0.5169, 0.6612], ["Ti", 0.0728, 0.4915, 0.7555], ["O", 0.8138, 0.6311, 0.6599], ["O", 0.3663, 0.6738, 0.9602], ["O", 0.9763, 0.9794, 0.6568], ["O", 0.9704, 0.4854, 0.9578], ["O", 0.0401, 0.7228, 0.8246], ["O", 0.7582, 0.9748, 0.7649], ["O", 0.6948, 0.3584, 0.8269], ["Ti", 0.8992, 0.9879, 0.8251], ["Ti", 0.5976, 0.3516, 0.7939], ["O", 0.8023, 0.4811, 0.7073], ["Y", 0.0065, 0.6648, 0.931], ["Y", 0.8067, 0.8232, 0.8873], ["O", 0.8115, 0.491, 0.9135], ["O", 0.0532, 0.4322, 0.7161], ["O", 0.8054, 0.5586, 0.7877], ["O", 0.0528, 0.1564, 0.7021]]}, "structure_after_r2scan": {"lattice_angstrom": [[9.567, 5.524, 0.0], [-9.567, 5.524, 0.0], [0.0, 0.0, 45.476]], "sites_fractional": [["Ga", 0.0036, 0.5035, 0.6193], ["Ga", 0.1637, 0.8328, 0.6168], ["Ga", 0.9982, 0.9991, 0.617], ["Ga", 0.1667, 0.3399, 0.6187], ["Ga", 0.3403, 0.6691, 0.6178], ["Ga", 0.3301, 0.1668, 0.6155], ["Ga", 0.5009, 0.499, 0.6176], ["Ga", 0.6711, 0.8402, 0.618], ["Ga", 0.4978, 0.9996, 0.6177], ["Ga", 0.6706, 0.3322, 0.6162], ["Ga", 0.831, 0.665, 0.6186], ["Ga", 0.8373, 0.1656, 0.6162], ["N", 0.1707, 0.6685, 0.6043], ["N", 0.3305, 0.9997, 0.6025], ["N", 0.1641, 0.1706, 0.6036], ["N", 0.3366, 0.501, 0.6031], ["N", 0.5021, 0.8364, 0.6033], ["N", 0.5018, 0.3323, 0.6033], ["N", 0.6667, 0.668, 0.6041], ["N", 0.8352, 0.0009, 0.6016], ["N", 0.6672, 0.1641, 0.6035], ["N", 0.8373, 0.5023, 0.6034], ["N", 0.9966, 0.8306, 0.6034], ["N", 0.0014, 0.3382, 0.6033], ["Ga", 0.1672, 0.6665, 0.5607], ["Ga", 0.333, 0.9997, 0.5598], ["Ga", 0.1657, 0.1676, 0.5603], ["Ga", 0.3338, 0.5, 0.5603], ["Ga", 0.5004, 0.8338, 0.5604], ["Ga", 0.5004, 0.3336, 0.56], ["Ga", 0.6669, 0.6672, 0.5607], ["Ga", 0.8333, 0.9998, 0.5596], ["Ga", 0.6666, 0.1658, 0.5602], ["Ga", 0.8348, 0.501, 0.5604], ["Ga", 0.999, 0.8327, 0.5602], ["Ga", 0.0007, 0.3346, 0.5604], ["N", 0.0, 0.5, 0.5458], ["N", 0.1667, 0.8333, 0.5458], ["N", 0.0, 0.0, 0.5458], ["N", 0.1667, 0.3333, 0.5458], ["N", 0.3333, 0.6667, 0.5458], ["N", 0.3333, 0.1667, 0.5458], ["N", 0.5, 0.5, 0.5458], ["N", 0.6667, 0.8333, 0.5458], ["N", 0.5, 0.0, 0.5458], ["N", 0.6667, 0.3333, 0.5458], ["N", 0.8333, 0.6667, 0.5458], ["N", 0.8333, 0.1667, 0.5458], ["Ga", 0.0, 0.5, 0.5027], ["Ga", 0.1667, 0.8333, 0.5027], ["Ga", 0.0, 0.0, 0.5027], ["Ga", 0.1667, 0.3333, 0.5027], ["Ga", 0.3333, 0.6667, 0.5027], ["Ga", 0.3333, 0.1667, 0.5027], ["Ga", 0.5, 0.5, 0.5027], ["Ga", 0.6667, 0.8333, 0.5027], ["Ga", 0.5, 0.0, 0.5027], ["Ga", 0.6667, 0.3333, 0.5027], ["Ga", 0.8333, 0.6667, 0.5027], ["Ga", 0.8333, 0.1667, 0.5027], ["N", 0.1667, 0.6667, 0.4887], ["N", 0.3333, 1.0, 0.4887], ["N", 0.1667, 0.1667, 0.4887], ["N", 0.3333, 0.5, 0.4887], ["N", 0.5, 0.8333, 0.4887], ["N", 0.5, 0.3333, 0.4887], ["N", 0.6667, 0.6667, 0.4887], ["N", 0.8333, 1.0, 0.4887], ["N", 0.6667, 0.1667, 0.4887], ["N", 0.8333, 0.5, 0.4887], ["N", 0.0, 0.8333, 0.4887], ["N", 1.0, 0.3333, 0.4887], ["Ga", 0.1667, 0.6667, 0.4456], ["Ga", 0.3333, 1.0, 0.4456], ["Ga", 0.1667, 0.1667, 0.4456], ["Ga", 0.3333, 0.5, 0.4456], ["Ga", 0.5, 0.8333, 0.4456], ["Ga", 0.5, 0.3333, 0.4456], ["Ga", 0.6667, 0.6667, 0.4456], ["Ga", 0.8333, 1.0, 0.4456], ["Ga", 0.6667, 0.1667, 0.4456], ["Ga", 0.8333, 0.5, 0.4456], ["Ga", 0.0, 0.8333, 0.4456], ["Ga", 1.0, 0.3333, 0.4456], ["N", 0.0, 0.5, 0.4316], ["N", 0.1667, 0.8333, 0.4316], ["N", 0.0, 0.0, 0.4316], ["N", 0.1667, 0.3333, 0.4316], ["N", 0.3333, 0.6667, 0.4316], ["N", 0.3333, 0.1667, 0.4316], ["N", 0.5, 0.5, 0.4316], ["N", 0.6667, 0.8333, 0.4316], ["N", 0.5, 0.0, 0.4316], ["N", 0.6667, 0.3333, 0.4316], ["N", 0.8333, 0.6667, 0.4316], ["N", 0.8333, 0.1667, 0.4316], ["Ga", 0.0, 0.5, 0.3885], ["Ga", 0.1667, 0.8333, 0.3885], ["Ga", 0.0, 0.0, 0.3885], ["Ga", 0.1667, 0.3333, 0.3885], ["Ga", 0.3333, 0.6667, 0.3885], ["Ga", 0.3333, 0.1667, 0.3885], ["Ga", 0.5, 0.5, 0.3885], ["Ga", 0.6667, 0.8333, 0.3885], ["Ga", 0.5, 0.0, 0.3885], ["Ga", 0.6667, 0.3333, 0.3885], ["Ga", 0.8333, 0.6667, 0.3885], ["Ga", 0.8333, 0.1667, 0.3885], ["N", 0.1667, 0.6667, 0.3745], ["N", 0.3333, 1.0, 0.3745], ["N", 0.1667, 0.1667, 0.3745], ["N", 0.3333, 0.5, 0.3745], ["N", 0.5, 0.8333, 0.3745], ["N", 0.5, 0.3333, 0.3745], ["N", 0.6667, 0.6667, 0.3745], ["N", 0.8333, 1.0, 0.3745], ["N", 0.6667, 0.1667, 0.3745], ["N", 0.8333, 0.5, 0.3745], ["N", 0.0, 0.8333, 0.3745], ["N", 1.0, 0.3333, 0.3745], ["H", 0.3333, 1.0, 0.352], ["H", 0.1667, 0.1667, 0.352], ["H", 0.3333, 0.5, 0.352], ["H", 0.5, 0.8333, 0.352], ["H", 0.6667, 0.6667, 0.352], ["H", 0.6667, 0.1667, 0.352], ["H", 0.8333, 0.5, 0.352], ["H", 0.0, 0.8333, 0.352], ["H", 1.0, 0.3333, 0.352], ["Ga", 0.9959, 0.4963, 0.9984], ["Ga", 0.165, 0.8336, 0.001], ["Ga", 0.0001, 0.0027, 0.9994], ["Ga", 0.164, 0.3329, 0.9995], ["Ga", 0.3371, 0.6676, 0.9998], ["Ga", 0.3313, 0.1624, 0.9987], ["Ga", 0.4993, 0.4986, 0.0008], ["Ga", 0.6707, 0.8333, 0.9996], ["Ga", 0.4999, 0.9969, 0.0003], ["Ga", 0.6658, 0.3307, 0.9987], ["Ga", 0.828, 0.6637, 0.0003], ["Ga", 0.8318, 0.1696, 0.9982], ["N", 0.1648, 0.6648, 0.0124], ["N", 0.3327, 0.9978, 0.0141], ["N", 0.1681, 0.1669, 0.0135], ["N", 0.3322, 0.4978, 0.0141], ["N", 0.5028, 0.8333, 0.0146], ["N", 0.4985, 0.329, 0.013], ["N", 0.6647, 0.6644, 0.0148], ["N", 0.8369, 0.0062, 0.0133], ["N", 0.6662, 0.1664, 0.0135], ["N", 0.8308, 0.4976, 0.0137], ["N", 0.9959, 0.8332, 0.0134], ["N", 0.9977, 0.3334, 0.0137], ["Ga", 0.1663, 0.6658, 0.0564], ["Ga", 0.3337, 0.0001, 0.057], ["Ga", 0.1672, 0.167, 0.0566], ["Ga", 0.3331, 0.4996, 0.0569], ["Ga", 0.5006, 0.8334, 0.057], ["Ga", 0.4999, 0.3324, 0.0565], ["Ga", 0.6664, 0.6666, 0.0573], ["Ga", 0.834, 0.0015, 0.0565], ["Ga", 0.6671, 0.1669, 0.0567], ["Ga", 0.8329, 0.4993, 0.0567], ["Ga", 0.9989, 0.8335, 0.0569], ["Ga", 0.9995, 0.3332, 0.0566], ["N", 0.0, 0.5, 0.0712], ["N", 0.1667, 0.8333, 0.0712], ["N", 0.0, 0.0, 0.0712], ["N", 0.1667, 0.3333, 0.0712], ["N", 0.3333, 0.6667, 0.0712], ["N", 0.3333, 0.1667, 0.0712], ["N", 0.5, 0.5, 0.0712], ["N", 0.6667, 0.8333, 0.0712], ["N", 0.5, 0.0, 0.0712], ["N", 0.6667, 0.3333, 0.0712], ["N", 0.8333, 0.6667, 0.0712], ["N", 0.8333, 0.1667, 0.0712], ["Ga", 0.0, 0.5, 0.1142], ["Ga", 0.1667, 0.8333, 0.1142], ["Ga", 0.0, 0.0, 0.1142], ["Ga", 0.1667, 0.3333, 0.1142], ["Ga", 0.3333, 0.6667, 0.1142], ["Ga", 0.3333, 0.1667, 0.1142], ["Ga", 0.5, 0.5, 0.1142], ["Ga", 0.6667, 0.8333, 0.1142], ["Ga", 0.5, 0.0, 0.1142], ["Ga", 0.6667, 0.3333, 0.1142], ["Ga", 0.8333, 0.6667, 0.1142], ["Ga", 0.8333, 0.1667, 0.1142], ["N", 0.1667, 0.6667, 0.1283], ["N", 0.3333, 1.0, 0.1283], ["N", 0.1667, 0.1667, 0.1283], ["N", 0.3333, 0.5, 0.1283], ["N", 0.5, 0.8333, 0.1283], ["N", 0.5, 0.3333, 0.1283], ["N", 0.6667, 0.6667, 0.1283], ["N", 0.8333, 1.0, 0.1283], ["N", 0.6667, 0.1667, 0.1283], ["N", 0.8333, 0.5, 0.1283], ["N", 0.0, 0.8333, 0.1283], ["N", 1.0, 0.3333, 0.1283], ["Ga", 0.1667, 0.6667, 0.1713], ["Ga", 0.3333, 1.0, 0.1713], ["Ga", 0.1667, 0.1667, 0.1713], ["Ga", 0.3333, 0.5, 0.1713], ["Ga", 0.5, 0.8333, 0.1713], ["Ga", 0.5, 0.3333, 0.1713], ["Ga", 0.6667, 0.6667, 0.1713], ["Ga", 0.8333, 1.0, 0.1713], ["Ga", 0.6667, 0.1667, 0.1713], ["Ga", 0.8333, 0.5, 0.1713], ["Ga", 0.0, 0.8333, 0.1713], ["Ga", 1.0, 0.3333, 0.1713], ["N", 0.0, 0.5, 0.1854], ["N", 0.1667, 0.8333, 0.1854], ["N", 0.0, 0.0, 0.1854], ["N", 0.1667, 0.3333, 0.1854], ["N", 0.3333, 0.6667, 0.1854], ["N", 0.3333, 0.1667, 0.1854], ["N", 0.5, 0.5, 0.1854], ["N", 0.6667, 0.8333, 0.1854], ["N", 0.5, 0.0, 0.1854], ["N", 0.6667, 0.3333, 0.1854], ["N", 0.8333, 0.6667, 0.1854], ["N", 0.8333, 0.1667, 0.1854], ["Ga", 0.0, 0.5, 0.2284], ["Ga", 0.1667, 0.8333, 0.2284], ["Ga", 0.0, 0.0, 0.2284], ["Ga", 0.1667, 0.3333, 0.2284], ["Ga", 0.3333, 0.6667, 0.2284], ["Ga", 0.3333, 0.1667, 0.2284], ["Ga", 0.5, 0.5, 0.2284], ["Ga", 0.6667, 0.8333, 0.2284], ["Ga", 0.5, 0.0, 0.2284], ["Ga", 0.6667, 0.3333, 0.2284], ["Ga", 0.8333, 0.6667, 0.2284], ["Ga", 0.8333, 0.1667, 0.2284], ["N", 0.1667, 0.6667, 0.2425], ["N", 0.3333, 1.0, 0.2425], ["N", 0.1667, 0.1667, 0.2425], ["N", 0.3333, 0.5, 0.2425], ["N", 0.5, 0.8333, 0.2425], ["N", 0.5, 0.3333, 0.2425], ["N", 0.6667, 0.6667, 0.2425], ["N", 0.8333, 1.0, 0.2425], ["N", 0.6667, 0.1667, 0.2425], ["N", 0.8333, 0.5, 0.2425], ["N", 0.0, 0.8333, 0.2425], ["N", 1.0, 0.3333, 0.2425], ["H", 0.3333, 1.0, 0.2649], ["H", 0.1667, 0.1667, 0.2649], ["H", 0.3333, 0.5, 0.2649], ["H", 0.5, 0.8333, 0.2649], ["H", 0.6667, 0.6667, 0.2649], ["H", 0.6667, 0.1667, 0.2649], ["H", 0.8333, 0.5, 0.2649], ["H", 0.0, 0.8333, 0.2649], ["H", 1.0, 0.3333, 0.2649], ["O", 0.4228, 0.3278, 0.8563], ["O", 0.7923, 0.0056, 0.9024], ["O", 0.1853, 0.3792, 0.6588], ["Y", 0.3185, 0.8272, 0.739], ["Ti", 0.3732, 0.0115, 0.817], ["Y", 0.1276, 0.8812, 0.8644], ["O", 0.9853, 0.3583, 0.9058], ["O", 0.3002, 0.9985, 0.7134], ["Y", 0.4055, 0.5404, 0.7609], ["O", 0.5113, 0.483, 0.6589], ["O", 0.9777, 0.9618, 0.855], ["O", 0.2747, 0.0621, 0.9017], ["Ti", 0.7273, 0.5583, 0.7406], ["Ti", 0.8772, 0.5503, 0.8223], ["O", 0.5047, 0.9931, 0.96], ["O", 0.2731, 0.8672, 0.787], ["O", 0.504, 0.2728, 0.6987], ["Y", 0.2772, 0.2656, 0.8166], ["O", 0.4425, 0.6629, 0.8035], ["O", 0.3174, 0.1255, 0.9579], ["O", 0.2136, 0.2941, 0.9036], ["O", 0.2486, 0.0543, 0.835], ["O", 0.7076, 0.869, 0.8457], ["O", 0.609, 0.5523, 0.7113], ["Ti", 0.3277, 0.7657, 0.8826], ["O", 0.5062, 0.8179, 0.7259], ["O", 0.0268, 0.4862, 0.8009], ["Ti", 0.1521, 0.9889, 0.9387], ["Ti", 0.8806, 0.0348, 0.6807], ["Ti", 0.6454, 0.001, 0.7359], ["O", 0.2158, 0.7043, 0.6991], ["O", 0.5002, 0.4467, 0.7998], ["O", 0.8542, 0.8449, 0.7994], ["Y", 0.4897, 0.1235, 0.9274], ["O", 0.1539, 0.3365, 0.9594], ["O", 0.8369, 0.2021, 0.9564], ["Ti", 0.3391, 0.2498, 0.8904], ["Y", 0.083, 0.1856, 0.7493], ["Ti", 0.6649, 0.4706, 0.6777], ["O", 0.0057, 0.9647, 0.7542], ["O", 0.6529, 0.6214, 0.9077], ["O", 0.0319, 0.0309, 0.9575], ["Y", 0.9894, 0.1776, 0.9284], ["Y", 0.0237, 0.7964, 0.7781], ["Ti", 0.6587, 0.5173, 0.9367], ["O", 0.5191, 0.0581, 0.7458], ["O", 0.5379, 0.0776, 0.8335], ["O", 0.7564, 0.1182, 0.7087], ["O", 0.1419, 0.8432, 0.9598], ["O", 0.0595, 0.6604, 0.7476], ["O", 0.2509, 0.6112, 0.7615], ["O", 0.4051, 0.6748, 0.9027], ["O", 0.6842, 0.8635, 0.6577], ["Y", 0.8537, 0.3182, 0.6871], ["Y", 0.5522, 0.7093, 0.6885], ["O", 0.3078, 0.2416, 0.7351], ["O", 0.5036, 0.333, 0.9108], ["Y", 0.6762, 0.0555, 0.8656], ["O", 0.8628, 0.1677, 0.6561], ["O", 0.1767, 0.7534, 0.8998], ["O", 0.2268, 0.3631, 0.7805], ["O", 0.3042, 0.1485, 0.6564], ["Y", 0.3014, 0.3092, 0.6873], ["Y", 0.0045, 0.6788, 0.693], ["O", 0.6089, 0.3549, 0.7528], ["Ti", 0.0535, 0.4292, 0.8676], ["Y", 0.6696, 0.4059, 0.8716], ["Y", 0.3303, 0.4926, 0.9343], ["Ti", 0.8115, 0.8598, 0.7493], ["O", 0.0386, 0.135, 0.8023], ["O", 0.6639, 0.3228, 0.9566], ["O", 0.4138, 0.1774, 0.7921], ["O", 0.104, 0.3369, 0.8412], ["O", 0.5031, 0.489, 0.9597], ["Y", 0.643, 0.6762, 0.8136], ["Y", 0.2507, 0.6682, 0.8122], ["O", 0.6539, 0.6719, 0.7616], ["O", 0.9596, 0.2886, 0.766], ["O", 0.6983, 0.8435, 0.9608], ["O", 0.6926, 0.2272, 0.9007], ["Ti", 0.9861, 0.2799, 0.8058], ["O", 0.9122, 0.4572, 0.8566], ["O", 0.4829, 0.9439, 0.8962], ["O", 0.213, 0.5912, 0.8604], ["O", 0.1536, 0.8462, 0.658], ["O", 0.8811, 0.7255, 0.7335], ["O", 0.7675, 0.609, 0.8473], ["O", 0.6957, 0.3431, 0.6569], ["O", 0.4607, 0.9985, 0.6576], ["Ti", 0.8211, 0.3376, 0.9327], ["O", 0.8389, 0.1431, 0.8277], ["O", 0.8095, 0.6384, 0.9596], ["O", 0.3092, 0.8471, 0.8459], ["O", 0.3302, 0.5142, 0.7082], ["O", 0.774, 0.886, 0.7117], ["Ti", 0.211, 0.546, 0.6833], ["O", 0.3619, 0.6622, 0.6583], ["Y", 0.5449, 0.846, 0.9354], ["Ti", 0.4439, 0.1895, 0.7322], ["Ti", 0.3133, 0.9989, 0.6729], ["O", 0.0061, 0.8596, 0.9093], ["O", 0.0216, 0.5153, 0.661], ["Ti", 0.0639, 0.4981, 0.7549], ["O", 0.8129, 0.6313, 0.66], ["O", 0.363, 0.67, 0.9603], ["O", 0.9732, 0.9833, 0.6568], ["O", 0.967, 0.4882, 0.9576], ["O", 0.0333, 0.7258, 0.8248], ["O", 0.7512, 0.978, 0.7645], ["O", 0.6962, 0.362, 0.8237], ["Ti", 0.8873, 0.9873, 0.8247], ["Ti", 0.5807, 0.3417, 0.7931], ["O", 0.7991, 0.4823, 0.708], ["Y", 0.9979, 0.6658, 0.9307], ["Y", 0.804, 0.8282, 0.8869], ["O", 0.8032, 0.4918, 0.913], ["O", 0.0464, 0.4388, 0.7162], ["O", 0.8145, 0.5712, 0.7855], ["O", 0.0378, 0.159, 0.7021]]}, "definitions": "The barrier for holes is the channel's valence edge less the insulator's, and that for electrons is the insulator's conduction edge less the channel's. By our own rule, the glass's valence edge passes over one filled level for every 20 anions, which in oxides usually puts it 0.2 to 0.7 eV under the highest, and with nitrogen can put it further. Its conduction edge passes over up to as many empty levels that are spread over fewer than ten atoms.", "run_times": ["r²SCAN and HSE06 on the channel's crystal (4 atoms): 11 s on 16 vCPUs (Intel Xeon).", "melt, quench and vibrations of the glass with PET-MAD, 6 runs (99 atoms): 2,020 to 2,360 s each on 4 vCPUs (AMD EPYC).", "r²SCAN relaxation of the glass in the DFT code, 6 runs (99 atoms): 101 to 805 s each on 16 vCPUs (AMD EPYC, Intel Xeon).", "levels of the glass in the DFT code, once with HSE06 and twice with dielectric-dependent PBE0, 6 runs (99 atoms): 215 to 1,195 s each on 16 vCPUs (AMD EPYC, Intel Xeon).", "melt and quench of the insulator on the channel with PET-MAD, 10 runs (287 atoms): 691 to 1,631 s each on 16 vCPUs (AMD EPYC, Intel Xeon).", "r²SCAN relaxation of the stack in the DFT code, 10 runs (377 atoms): 365 to 616 s each on 16 vCPUs (AMD EPYC, Intel Xeon)."]}